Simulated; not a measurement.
{"formula": "C13H9AgN4O3", "space_group": "Cc", "property": "Bader charges", "method": {"name": "r²SCAN+rVV10, with Bader's analysis of the density", "program": "our DFT code", "known_error": "In our tests on over 100 crystals, our DFT code's and VASP's mean charges of an element differed by 0.01 e in the median, and by about 0.3 e at most, in perchlorates, where our DFT code's match a calculation with all the electrons."}, "notes": ["Sites are numbered by element in the order of the structure's list, and are given only where an element's atoms differ by 0.05 e or more.", "A Bader charge is not an oxidation state: in a salt it's usually smaller, and in an alloy it also counts how the atoms share the space.", "Our own script averages the atoms' charges, and gives any maximum of the density on a bond between two like atoms of a non-metal or metalloid to those atoms.", "The remaining notes are on the crystal's structure and ground state.", "r²SCAN+rVV10 puts Cu's and Ag's filled d levels too high, so such a compound's gap is typically 0.6 to 1.1 eV too narrow, and can close."], "caution": "The crystal's structure or ground state is in some doubt; see the notes after the results.", "values": {"mean_charges_e": {"Ag": 0.65, "C": 0.25, "O": -0.58, "N": -0.75, "H": 0.09}, "charges_of_unlike_sites_e": {"C1": 0.55, "C2": -0.02, "C3": 0.0, "C4": -0.01, "C5": 0.53, "C6": 0.51, "C7": -0.03, "C8": 0.62, "C9": -0.02, "C10": -0.02, "C11": 0.49, "C12": 0.64, "C13": -0.02, "N1": -1.29, "N2": -1.27, "N3": -1.28, "N4": 0.86, "H1": 0.09, "H2": 0.09, "H3": 0.1, "H4": 0.09, "H5": 0.08, "H6": 0.12, "H7": 0.11, "H8": 0.06, "H9": 0.1}, "mean_basin_volumes_Å3": {"Ag": 21.6, "C": 9.6, "O": 16.0, "N": 11.2, "H": 5.8}}, "structure": {"cell": {"a": 13.882, "b": 12.588, "c": 6.883, "beta": 103.44}, "sites": [["Ag", "4a", 0.0007, 0.1819, 0.0146], ["C", "4a", 0.0655, 0.0633, 0.6009], ["C", "4a", 0.1273, 0.1512, 0.6168], ["C", "4a", 0.135, 0.4221, 0.9978], ["C", "4a", 0.1658, 0.4742, 0.519], ["C", "4a", 0.1972, 0.0526, 0.139], ["C", "4a", 0.1992, 0.3405, 0.0894], ["C", "4a", 0.2281, 0.1345, 0.6415], ["C", "4a", 0.2311, 0.1636, 0.1562], ["C", "4a", 0.2615, 0.4487, 0.6303], ["C", "4a", 0.264, 0.0312, 0.6521], ["C", "4a", 0.2963, 0.3667, 0.202], ["C", "4a", 0.327, 0.1898, 0.27], ["C", "4a", 0.326, 0.4735, 0.22], ["O", "4a", 0.4138, 0.2821, 0.868], ["O", "4a", 0.4452, 0.1247, 0.999], ["O", "4a", 0.4785, 0.1603, 0.7131], ["N", "4a", 0.0989, 0.0364, 0.1118], ["N", "4a", 0.1682, 0.2381, 0.0718], ["N", "4a", 0.3578, 0.2885, 0.2962], ["N", "4a", 0.4455, 0.1891, 0.8622], ["H", "4a", 0.0618, 0.4011, 0.9112], ["H", "4a", 0.0962, 0.2303, 0.6124], ["H", "4a", 0.1158, 0.4127, 0.4463], ["H", "4a", 0.2785, 0.2009, 0.6531], ["H", "4a", 0.286, 0.3669, 0.6475], ["H", "4a", 0.3422, 0.0162, 0.6669], ["H", "4a", 0.376, 0.1285, 0.3475], ["H", "4a", 0.3995, 0.493, 0.3075], ["H", "4a", 0.4863, 0.4258, 0.0788]], "relaxed_in": "r²SCAN+rVV10", "starting_structure": "a measured one from the Crystallography Open Database"}, "ground_state": {"method": "r²SCAN+rVV10", "program": "our DFT code", "energy_above_hull_meV_per_atom": 376, "magnetic_order": "none"}, "notes_on_the_results": {"notes": ["The remaining notes are on the crystal's structure and ground state.", "The crystal's relaxation moved far from the starting structure.", "Its volume ends 9% smaller than in the measured structure from which it began. The calculation leaves out thermal and zero-point expansion."]}, "run_times": {"this_property": ["Our DFT code, r²SCAN+rVV10 single point with Bader charges (60 atoms, 75 k-points): 52 s on 16 vCPUs (AMD EPYC)."]}}